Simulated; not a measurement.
{"formula": "GdRh2", "space_group": "Fd-3m", "property": "electric field gradients and quadrupole couplings", "method": {"name": "r²SCAN", "program": "dft", "known_error": "In our tests on 74 crystals, none a known magnet or with a U, 83 quadrupole couplings lay typically 10% from the measured ones, but small ones can be far off, and in four salts with nearly degenerate d orbitals Fe's Mössbauer splittings were mostly 1.6 to 3 times too large."}, "notes": ["The gradients are for atoms at rest. Vzz is the tensor's principal value of largest size.", "Spin–orbit coupling is left out, which can move the gradients at and beside Gd. In our tests it moved some heavy elements' by next to nothing, and Bi's in Bi₂Se₃ by over half.", "The gradients are those of the magnetic state, whose order, uneven filling of the orbitals or slight distortion can give a site a gradient or an asymmetry that the structure's symmetry forbids. Where it makes a site's atoms differ, the largest is given.", "The remaining notes are on the crystal's structure and ground state.", "r²SCAN can choose the wrong magnetic order in a metal."], "values": {"sites": {"Gd": {"Vzz_1e21_V_per_m2": 0.0}, "Rh": {"Vzz_1e21_V_per_m2": -6.24, "asymmetry": 0.0, "Vzz_axis": "along ⟨111⟩"}}}, "structure": {"origin_choice": 2, "cell": {"a": 7.523}, "sites": [["Gd", "8a", 0.125, 0.125, 0.125], ["Rh", "16d", 0.5, 0.5, 0.5]], "relaxed_in": "r²SCAN", "starting_structure": "a calculated one from the Materials Project"}, "ground_state": {"method": "r²SCAN", "program": "dft", "energy_above_hull_meV_per_atom": 0, "magnetic_order": "ferromagnetic"}, "notes_on_the_results": {"notes": ["Among the atoms of Rh, Vzz lies along 4 different directions.", "By Löwdin's projections, Rh's d orbitals hold 8.30 electrons, and dxy + dx²−y² − (dxz + dyz)/2 − dz² is +0.19, with z along the axis of Vzz. These counts move charge from anions to cations, so they compare only between sites with like neighbours, and to about 0.03 electron. A positive imbalance makes Vzz more positive, but uneven p orbitals, which aren't counted, often outweigh it."]}, "run_times": {"this_property": ["r²SCAN single point with electric field gradients (6 atoms, 16×16×16 k-mesh, spin-polarised): 25 s on 16 vCPUs (AMD EPYC).", "r²SCAN single point with electric field gradients (6 atoms, 12×12×12 k-mesh, spin-polarised): 46 s on 4 vCPUs (AMD EPYC).", "r²SCAN single point (6 atoms, 1,024 k-points, spin-polarised): 28 s on 4 vCPUs (AMD EPYC).", "Together these used 12 vCPU-minutes."]}}